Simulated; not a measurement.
{"formula": "ZrS2", "space_group": "P6_3/mmc", "property": "lattice thermal conductivity", "of": {"temperature_K": 300}, "method": {"name": "harmonic phonons by finite displacements in r²SCAN+rVV10", "program": "Our DFT code for the forces and phonopy 4.13 for the interpolation, with our own scripts for the force constants and sums", "known_error": "In our tests of r²SCAN, 11 of 136 crystals with a measured structure had an imaginary mode, and in 7 crystals whose lowest mode was at 20i to 73i cm⁻¹, VASP's lay within 9 cm⁻¹ of it."}, "notes": ["The remaining notes are on the crystal's structure and ground state.", "The gap in r²SCAN+rVV10 is typically 20 to 30% too narrow, by our tests."], "caution": "Some of these results are doubtful; see the notes after them.", "structure": {"cell": {"a": 3.675, "c": 12.84}, "sites": [["Zr", "2a", 0, 0, 0], ["S", "4f", "1/3", "2/3", 0.1122]], "relaxed_in": "r²SCAN+rVV10", "starting_structure": "a calculated one from the Alexandria database"}, "values": {"conductivity_W_per_m_K": null}, "ground_state": {"method": "r²SCAN+rVV10", "program": "our DFT code", "energy_above_hull_meV_per_atom": 26, "magnetic_order": "none"}, "notes_on_the_results": {"notes": ["No conductivity was calculated, since the Boltzmann equation needs every phonon to be real.", "There are imaginary modes at 2 of the 8 wavevectors that were calculated. The lowest calculated mode is 18i cm⁻¹ at Γ. It has 57% of its kinetic energy on Zr and 43% on S, and moves the atoms mostly perpendicular to c. So the crystal would probably distort at 0 K, unless zero-point motion prevents it. Heat can make such a structure stable, which harmonic phonons can't show.", "The remaining notes are on the crystal's structure and ground state.", "The crystal lies 26 meV per atom above another structure of this formula, in space group P-3m1."]}, "run_times": {"this_property": ["Our DFT code, r²SCAN+rVV10 single point (6 atoms, 432 k-points): 13 s on 4 vCPUs (AMD EPYC).", "Our DFT code, r²SCAN+rVV10 single point, 24 runs: from 9 s (6 atoms, 432 k-points) to 60 s (36 atoms, 72 k-points) on 16 vCPUs (AMD EPYC), summing to 11 min.", "Our DFT code, r²SCAN DFPT permittivity and Born charges with their ground state (6 atoms, 192 k-points, 576-point k-mesh for the density and further k-points of its own for the field's response): 55 s on 4 vCPUs (AMD EPYC).", "phonopy, phonon spectrum and thermal properties from given force constants (6 atoms): 2 s on 4 vCPUs (AMD EPYC).", "phonopy, phonon density of states from given force constants (6 atoms): 2 s on 4 vCPUs (AMD EPYC).", "Together these used 3.1 vCPU-hours."]}}